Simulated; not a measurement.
{"formula": "Sc5Pb3", "space_group": "P6_3/mcm", "property": "relaxed structure and ground state", "method": {"name": "LDA", "program": "dft", "in_general": "The crystal is relaxed with density functional theory in a plane-wave PAW code, using LDA, the local density approximation, with spin. DFT starts from a learned potential's guess (PET-MAD or PET-OMat) where that lies near the starting structure, and from the starting structure too where the guess goes far. A few collinear magnetic orders are tried wherever a moment survives, and the relaxation keeps the starting symmetry unless such an order lowers it. All this is at 0 K, for perfectly ordered crystals, without zero-point energy, spin–orbit coupling, a Hubbard U or long-range dispersion forces.", "caveats": ["Its PAW files were made for PBE, and in tests two programs' LDA formation energies typically differed by 0.01 eV per atom, and by 0.02 in oxides."]}, "structure": {"cell": {"a": 8.353, "c": 6.027}, "sites": [["Sc", "4d", "1/3", "2/3", 0], ["Sc", "6g", 0.2352, 0, 0.25], ["Pb", "6g", 0.6064, 0, 0.25]], "relaxed_in": "LDA", "starting_structure": "a measured one from the Crystallography Open Database", "before_relaxation": {"space_group": "P6_3/mcm", "cell": {"a": 8.467, "c": 6.158}, "sites": [["Sc", "4d", "1/3", "2/3", 0], ["Sc", "6g", 0.24, 0, 0.25], ["Pb", "6g", 0.606, 0, 0.25]]}}, "values": {"volume_Å3_per_atom": 22.76, "density_g_per_cm3": 7.72, "formation_energy_eV_per_atom": -0.576, "band_gap_eV": 0.0, "magnetic_order": "none"}, "measured": ["Measured at an unlisted temperature: a = 8.467 Å and c = 6.158 Å (Jeitschko and Parthé, Acta Crystallographica 19, 275, 1965; COD 2310215). The relaxed volume is 4.8% smaller. In the measured cell, the relaxed fractional coordinates put every atom within 0.05 Å of its measured place."], "notes_on_the_results": {"notes": ["Relaxed Sc₅Pb₃: space group P6_3/mcm, 16 atoms in the primitive cell, 22.76 Å³ per atom, 7.72 g/cm³", "Neighbours: Sc1 has 6 Pb at 2.98 Å and 8 Sc (2 at 3.01 and 6 at 3.60 Å). Sc2 has 5 Pb (2 at 2.86, 1 at 3.10 and 2 at 3.29 Å) and 10 Sc (2 at 3.40 and 8 at 3.60 Å). Pb has 9 Sc at 2.86 to 3.29 Å and 2 Pb at 3.50 Å.", "Formation energy: −0.576 eV per atom, from hcp Sc (space group P6_3/mmc) and fcc Pb (space group Fm-3m).", "Magnetism: no moments. No lower state came from starting with parallel or opposed spins.", "Band gap (LDA): none, so it is a metal. The density of states at the Fermi level, averaged over about 0.1 eV, is 0.68 per eV per atom."]}, "run_times": {"this_calculation": ["The learned potential PET-MAD, first guess at the structure, which DFT may not use (16 atoms): 13 s on 4 vCPUs (AMD EPYC).", "LDA single point, 10 runs (16 atoms): from 9 s (150 k-points, light settings) to 42 s (150 k-points, spin-polarised, light settings) on 4 vCPUs, summing to 3.6 min.", "LDA single point, 2 runs (32 atoms, spin-polarised, light settings): 16 s (75 k-points) and 1.8 min (108 k-points) on 16 vCPUs.", "LDA relaxation (16 atoms, 150 k-points, 5 steps): 8 s on 16 vCPUs (AMD EPYC).", "LDA single point with band energies (16 atoms, 175 k-points, bands at 78 k-points): 9 s on 16 vCPUs (AMD EPYC).", "Together these used 52 vCPU-minutes."]}}